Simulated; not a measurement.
{"formula": "MnBr2Cl2", "space_group": "C2/c", "property": "relaxed structure and formation energy", "method": {"name": "r²SCAN+U+rVV10 (U = 1.7 eV on Mn)", "program": "dft", "known_error": "On oxides and halides with a U in our tests, it missed measured formation enthalpies by 0.03 eV per atom and volumes by 2% on average. Its competing phases and elements may have used any of our builds. Put on one zero, their energies agreed within 0.13 meV per atom in nine of ten, but about one magnetic run in fifty ended in another state."}, "notes": ["A learned potential took the relaxation's first steps, and DFT finished it. No distortion of lower symmetry was looked for, except any that an order of spins or orbitals brings, so the crystal may be unstable against one.", "The hull is built from a list of measured and predicted phases of these elements, in the same method. Most of those were relaxed by a learned potential and then loosely by DFT, which in a few left the potential's cell as it was.", "The energies of the metals with a U, and of O₂, F₂ and Cl₂, each have a shift that is fitted to measured formation enthalpies.", "The formation energy is relative to Mn's fitted energy, solid Br₂ and Cl₂'s fitted energy.", "Our list of phases has no other structure of this formula, so none was compared.", "In our tests on five chlorides and bromides, the gap in r²SCAN with a U was up to 1.5 eV too narrow.", "r²SCAN+U+rVV10 can choose the wrong magnetic order, or give one to a crystal that really has none."], "caution": "Some of these results are doubtful; see the notes after them.", "values": {"formation_energy_eV_per_atom": -0.829, "energy_above_hull_meV_per_atom": 152, "band_gap_eV": 0.3, "gap_is_direct": false, "least_direct_gap_eV": 0.33, "density_g_per_cm3": 3.26, "volume_Å3_per_atom": 29.07, "magnetic_order": "antiferromagnetic", "kind_of_order_is_decided_in_this_method": true, "net_moment_μB_per_formula_unit": 0.0, "dimensions_of_bonding": 3, "is_polar": false, "nearest_neighbours_Å": {"Mn–Cl": 2.27, "Mn–Br": 2.46}, "neighbours": {"Mn": "4 Cl (2 at 2.27 and 2 at 2.64 Å) and 2 Br at 2.46 Å [MnCl₄Br₂ octahedron, uneven bonds, angles 71 to 97°]", "Br": "1 Mn at 2.46 Å and 2 Br at 2.84 Å", "Cl": "2 Mn at 2.27 and 2.64 Å (93° apart)"}, "shortest_distances_of_other_pairs_Å": {"Mn–Mn": 3.57}, "lowest_mixture_of_other_formulas": [{"formula": "MnCl2", "space_group": "R-3m", "share_of_atoms": 0.6, "formation_energy_eV_per_atom": -1.635, "structure_is_from": "the Materials Project"}, {"formula": "Br2", "share_of_atoms": 0.4}], "energy_above_that_mixture_meV_per_atom": 152}, "structure": {"cell": {"a": 10.293, "b": 8.936, "c": 6.47, "beta": 102.29}, "sites": [["Mn", "4e", 0, 0.0839, 0.25], ["Br", "8f", 0.1264, 0.3085, 0.3903], ["Cl", "8f", 0.1366, 0.0861, 0.9479]], "relaxed_in": "r²SCAN+U+rVV10 (U = 1.7 eV on Mn)", "before_relaxation": {"source": "a calculated one, made by putting other elements into a structure from the Materials Project or the Crystallography Open Database and relaxing it with the learned potential PET-OMat", "space_group": "C2/c", "cell": {"a": 12.777, "b": 7.726, "c": 5.972, "beta": 90.5}, "sites": [["Mn", "4e", 0, 0.1271, 0.25], ["Br", "8f", 0.1155, 0.3324, 0.392], ["Cl", "8f", 0.0997, 0.1008, 0.9335]]}}, "notes_on_the_results": {"notes": ["The crystal's relaxation moved far from the starting structure.", "Through its 2 Br and 4 Cl, Mn shares edges with 2 Mn.", "The crystal's strongest bonds, judged by their lengths, formed chains before its relaxation, and now form a three-dimensional network. A bond that joins them, Br–Br, has shortened from 3.88 to 2.84 Å.", "Occupations of the d shells' natural orbitals, out of 1 for each spin, with U = 1.7 eV on Mn: Mn, majority 1.00 × 3, 0.99, 0.67 and minority 0.25, 0.13, 0.08, 0.05 × 2.", "The electrons with a U may settle in several states, and this is the lowest that a search found in this cell.", "The band gap is indirect, from the zone-boundary point k = (0, 0, 0.5) to the zone-boundary point k = (1, 0, −0.5). The least direct gap lies at the zone-boundary point k = (0, 0, 0.5). Here k is in the reciprocal axes of the conventional cell."]}, "run_times": {"relaxation_and_ground_state": ["The learned potential PET-OMat, first guess at the structure, which DFT may not use (10 atoms): 7 s on 4 vCPUs (AMD EPYC).", "r²SCAN+U+rVV10 single point, 3 runs (10 atoms, spin-polarised): from 18 s (30 k-points) to 21 s (18 k-points, light settings) on 4 vCPUs (Intel Xeon), summing to 60 s.", "r²SCAN+U+rVV10 single point, 20 runs (spin-polarised): from 6 s (10 atoms, 108 k-points, light settings) to 31 s (10 atoms, 320 k-points) on 16 vCPUs, summing to 5.7 min.", "r²SCAN+U+rVV10 relaxation, 4 runs (10 atoms, spin-polarised): from 24 s (320 k-points, 6 steps) to 44 s (72 k-points, 24 steps) on 16 vCPUs, summing to 2.4 min.", "r²SCAN+U+rVV10 search for the lowest filling of the orbitals (10 atoms, 12 k-points, spin-polarised, light settings): 43 s on 4 vCPUs (Intel Xeon).", "r²SCAN+U+rVV10 single point with band energies, 2 runs (10 atoms, 147 k-points, spin-polarised): 38 s (bands at 53 k-points) and 58 s (bands at 116 k-points) on 16 vCPUs (Intel Xeon).", "Together these used 2.7 vCPU-hours."]}}